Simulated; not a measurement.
{"formula": "SrLaAgTe2S", "space_group": "Cmcm", "property": "Seebeck coefficient against doping and temperature", "of": {"carriers": "electrons"}, "method": {"name": "Boltzmann equation at a constant relaxation time, on HSE06's bands with spin–orbit coupling, as our own script fitted them to its levels and r²SCAN's", "program": "The DFT code and BoltzTraP2 26.3.1", "known_error": "In our only tests with gaps over 1 eV in r²SCAN, on three oxides and TiCoSb, whose gaps reach 2.2 eV, it fell short of all 14 measured coefficients, typically by a third. Our checks add no k-points between the lines that a note describes, so a value can occasionally be off by several times what they show, above all where many bands cross near an edge, as in a supercell."}, "notes": ["Each mass is that of one parabolic band with as many electrons and the same conductivity or Seebeck coefficient.", "The values without an axis are for grains of all orientations side by side.", "While one sign of carrier conducts, the coefficient depends on how the relaxation time changes with energy, and not on its length. The second set of values has scattering in proportion to the density of states, which in doped crystals missed measurements by more, nearly always falling short, and sometimes had the wrong sign.", "Doping only moves the Fermi level in the static crystal's bands, which is crude at 10²¹ per cm³. Phonon drag and polarons are left out, and whether the crystal can be so doped or so heated isn't calculated.", "The remaining notes are on the crystal's structure and ground state.", "r²SCAN+rVV10 puts Cu's and Ag's filled d levels too high, so such a compound's gap is typically 0.6 to 1.1 eV too narrow, and can close.", "With spin–orbit coupling a gap in r²SCAN+rVV10 is usually too narrow, so it needn't be nearer the real one than the gap without."], "structure": {"cell": {"a": 4.44, "b": 14.531, "c": 10.882}, "sites": [["Ag", "4c", 0, 0.4805, 0.25], ["Sr", "4c", 0, 0.7257, 0.25], ["La", "4a", 0, 0, 0], ["Te", "8f", 0, 0.3483, 0.0644], ["S", "4c", 0, 0.0779, 0.25]], "relaxed_in": "r²SCAN+rVV10", "starting_structure": "a calculated one from the Open Quantum Materials Database"}, "values": {"net_doping_per_cm3": [1e+18, 1e+19, 1e+20, 1e+21], "seebeck_coefficient_microvolt_per_K": {"300 K": [-425, -232, -79, -26], "600 K": [-517, -321, -144, -48], "900 K": [-577, -380, -196, -68]}, "seebeck_coefficient_with_scattering_by_density_of_states_microvolt_per_K": {"300 K": [-382, -191, -46, -18], "600 K": [-464, -268, -93, -28], "900 K": [-514, -317, -134, -37]}, "seebeck_coefficient_by_axis_microvolt_per_K": {"a": {"300 K": [-428, -236, -83, -29], "600 K": [-524, -328, -153, -55], "900 K": [-588, -391, -208, -77]}, "b": {"300 K": [-423, -230, -74, -10], "600 K": [-509, -313, -133, -22], "900 K": [-560, -363, -176, -36]}, "c": {"300 K": [-421, -228, -73, -29], "600 K": [-509, -313, -136, -50], "900 K": [-568, -371, -188, -65]}}, "conductivity_over_relaxation_time_1e18_per_ohm_m_s": {"300 K": [0.051, 0.51, 4.8, 38], "600 K": [0.048, 0.48, 4.6, 37], "900 K": [0.046, 0.45, 4.4, 36]}, "conductivity_over_relaxation_time_by_axis_1e18_per_ohm_m_s": {"a": {"300 K": [0.077, 0.78, 7.7, 74], "600 K": [0.077, 0.77, 7.5, 73], "900 K": [0.075, 0.75, 7.4, 72]}, "b": {"300 K": [0.044, 0.44, 4.0, 19], "600 K": [0.04, 0.4, 3.7, 19], "900 K": [0.036, 0.36, 3.3, 18]}, "c": {"300 K": [0.031, 0.31, 2.7, 20], "600 K": [0.028, 0.28, 2.5, 19], "900 K": [0.025, 0.25, 2.3, 18]}}, "undoped_seebeck_coefficient_microvolt_per_K": {"600 K": -7, "900 K": -36}, "undoped_seebeck_coefficient_with_scattering_by_density_of_states_microvolt_per_K": {"600 K": -78, "900 K": -160}, "undoped_seebeck_coefficient_by_axis_microvolt_per_K": {"a": {"600 K": 13, "900 K": -43}, "b": {"600 K": 160, "900 K": 146}, "c": {"600 K": -430, "900 K": -431}}, "undoped_conductivity_over_relaxation_time_1e18_per_ohm_m_s": {"600 K": 6.6e-06, "900 K": 0.001}, "undoped_conductivity_over_relaxation_time_by_axis_1e18_per_ohm_m_s": {"a": {"600 K": 1.1e-05, "900 K": 0.0017}, "b": {"600 K": 6.2e-06, "900 K": 0.00094}, "c": {"600 K": 2.9e-06, "900 K": 0.0004}}, "undoped_carriers_of_each_sign_per_cm3": {"600 K": 69000000000000.0, "900 K": 1.2e+16}, "fermi_level_above_the_conduction_band_bottom_eV": {"300 K": [-0.06, 0.0, 0.12, 0.47], "600 K": [-0.18, -0.06, 0.1, 0.47], "900 K": [-0.32, -0.14, 0.07, 0.46]}, "conductivity_mass_in_electron_masses": {"300 K": [0.56, 0.56, 0.59, 0.75], "600 K": [0.58, 0.59, 0.62, 0.76], "900 K": [0.62, 0.62, 0.65, 0.78]}, "seebeck_mass_in_electron_masses": {"300 K": [0.59, 0.59, 0.59, 0.85], "600 K": [0.6, 0.6, 0.62, 0.81], "900 K": [0.64, 0.64, 0.67, 0.78]}, "highest_power_factor_over_relaxation_time_1e10_W_per_m_K2_s": {"300 K": 3.4, "600 K": 10, "900 K": 20}, "doping_at_that_power_factor_per_cm3": {"300 K": 4e+19, "600 K": 6e+20, "900 K": 4e+20}, "seebeck_coefficient_at_that_power_factor_microvolt_per_K": {"300 K": -136, "600 K": -69, "900 K": -107}, "with_a_coefficient_of_at_least_100_microvolt_per_K": {"highest_power_factor_over_relaxation_time_1e10_W_per_m_K2_s": {"600 K": 9.8}, "doping_at_that_power_factor_per_cm3": {"600 K": 2e+20}, "seebeck_coefficient_at_that_power_factor_microvolt_per_K": {"600 K": -101}}, "gap_of_these_bands_eV": 1.36}, "ground_state": {"method": "r²SCAN+rVV10", "program": "dft", "energy_above_hull_meV_per_atom": 58, "magnetic_order": "none"}, "notes_on_the_results": {"notes": ["The bands are r²SCAN's, corrected by a fit to HSE06's own levels at 48 k-points. Near the edges the fit misses a point that is left out of it by about 10 meV, on average.", "The bands have a gap of 1.36 eV, against a gap of 1.15 eV in r²SCAN with spin–orbit coupling. HSE06 places f bands only roughly, so these results would be unreliable if the narrow f bands of La lay near a band edge, which this calculation doesn't tell.", "Within 0.3 eV of their bottom, the conduction bands have minima at the zone-boundary point k = (0, 1, 0) (one valley). Here k is in the reciprocal axes of the conventional cell. Valleys with a barrier of under 15 meV between them count as one. Where two bands cross, the interpolation can make the crossing look like a valley.", "The sums count the calculated bands' states within 1.2 eV of the band edges, with BoltzTraP2's limit on the Fermi function's argument (fd._FD_XMAX) set to 60. For the second set, our script finds the mean squared velocity at each energy in bins of 0.005 meV, on up to eight randomly shifted k-meshes.", "BoltzTraP2 interpolated the bands from 333 k-points that symmetry leaves distinct, and misses further points near the edges by about 1 meV. The crystal's lattice planes lie up to 10.9 Å apart, so each k-point near a band edge was put on a line of 12 across the zone, at right angles to those planes. As a check, the sums were repeated with lines of half as many, and with a Fourier series that is smoother from one line to the next, each time with other random shifts. That changes the given tables of Seebeck coefficients and conductivities by 4% or less, with a coefficient's size taken as at least 86 μV/K and at most 500.", "The undoped values hang on the gap, and the coefficient above all on the assumption that electrons and holes have the same relaxation time. At 600 and 900 K they hold only for a perfect crystal, since a real one's defects can outnumber so few carriers. At 300 K so few carriers cross the gap that they aren't given.", "The highest power factor is sought among the dopings of 10¹⁷ to 10²¹ per cm³ that give the coefficient the carriers' own sign, and leave the Fermi level within 0.5 eV of the gap. At 600 K its coefficient is under 100 μV/K in size, so the carriers' own conduction of heat would leave a poor thermoelectric."]}, "run_times": {"this_property": ["r²SCAN single point, 2 runs (12 atoms): 10 s (45 k-points) and 20 s (120 k-points) on 4 vCPUs (AMD EPYC).", "r²SCAN single point with band energies (12 atoms, 45 k-points, bands at 52 k-points): 12 s on 16 vCPUs (AMD EPYC).", "r²SCAN single point with band energies (12 atoms, 45 k-points, bands at 13 k-points): 17 s on 4 vCPUs (AMD EPYC).", "r²SCAN+SOC single point with band energies, 6 runs (12 atoms, 45 k-points): from 16 s (bands at 7 k-points) to 64 s (bands at 48 k-points) on 16 vCPUs (Intel Xeon), summing to 4.2 min.", "Gaussian-process model of a hybrid's correction to the bands, 4 runs: 1 s each on 4 vCPUs (Intel Xeon), summing to 4 s.", "HSE06+SOC single point with band energies, 4 runs (12 atoms, 12 k-points, light settings): from 2.1 min (bands at 9 k-points) to 5.5 min (bands at 12 k-points) on 32 vCPUs (Intel Xeon), summing to 13 min.", "r²SCAN+SOC single point with band energies, 3 runs (12 atoms, 45 k-points, bands at 64 k-points): 79 s to 2.1 min each on 16 vCPUs (Intel Xeon), summing to 4.8 min.", "BoltzTraP2, band interpolation and Boltzmann transport, 3 runs (12 atoms, 8 bands): from 7 s (333 irreducible k-points) to 11 s (244 irreducible k-points) on 4 vCPUs (AMD EPYC), summing to 26 s.", "BoltzTraP2, band interpolation and search for valleys (12 atoms, 8 bands, 147 irreducible k-points): 3 s on 4 vCPUs (AMD EPYC).", "Together these used 9.4 vCPU-hours."]}}